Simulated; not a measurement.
{"formula": "CuSnIrS4", "space_group": "Imma", "property": "surface energy and band edges", "of": {"face": "(1 0 1)", "terminations": ["Sn, with Cu at 0.72 Å beneath it as cut", "Cu, with 2 S at 0.84 Å beneath it as cut"]}, "method": {"name": "r²SCAN on a slab, with HSE06 for the band edges that are marked so", "program": "dft", "known_error": "In our tests on ten faces, ionisation energies were on average 0.4 eV off in HSE06 and 0.8 in r²SCAN, and up to 1.1 and 1.7 too low (MgO), and seven faces' affinities 0.3 and 0.4 eV off on average, and up to 0.9 and 1.2; the surface energy is untested."}, "notes": ["The band edges given are the crystal's own.", "The surface stress is rough: in our test on one face of a metal, it went from 0.8 to 1.9 N/m with the mesh and the thickness.", "The cut breaks 6.7 Sn–S (2.54 to 2.56 Å) and 4.5 Cu–S (2.36 Å) bonds per nm², for the two new faces together.", "The slab's two sides differ, so its energy and stress are their means, and any pair of numbers is in the order of the terminations.", "The slab is bare and stoichiometric. A learned potential (PET-OMat) chose its cut and starting positions, from which r²SCAN relaxed it, with its middle held. A reconstruction may have been missed.", "The values leave out spin–orbit coupling.", "The remaining notes are on the crystal's structure and ground state.", "r²SCAN puts Cu's and Ag's filled d levels too high, so such a compound's gap is typically 0.6 to 1.1 eV too narrow, and can close."], "caution": "Some of these results are doubtful; see the notes after them.", "structure": {"cell": {"a": 7.199, "b": 7.225, "c": 10.12}, "sites": [["Cu", "4e", 0, 0.25, 0.6223], ["Sn", "4c", 0.25, 0.25, 0.25], ["Ir", "4a", 0, 0, 0], ["S", "8h", 0, 0.0011, 0.7647], ["S", "8i", 0.2207, 0.25, 0.0003]], "relaxed_in": "r²SCAN", "starting_structure": "a calculated one from the Alexandria database", "slab": {"atoms": 42, "thickness_A": 17.6, "surface_cell": {"a": 7.18, "b": 7.18, "gamma": 60.4}}}, "values": {"mean_surface_energy_J_per_m2": 0.52, "ionisation_energy_eV": [4.29, 6.05], "electron_affinity_eV": [3.37, 5.12], "ionisation_energy_hse06_eV": [4.77, 6.43], "electron_affinity_hse06_eV": [3.23, 4.89], "work_function_eV": [4.25, 6.0], "mean_tensile_surface_stress_averaged_over_directions_N_per_m": 0.0, "outer_atoms_move_out_from_slab_middle_A": [{"Sn": 0.19}, {"Cu": -0.94}]}, "ground_state": {"method": "r²SCAN", "program": "dft", "energy_above_hull_meV_per_atom": 0, "magnetic_order": "none"}, "notes_on_the_results": {"notes": ["The slab has no gap, because its faces have states of their own or charge passes between them. Moments or a larger reconstruction could open a gap and lower the energy.", "The band edges in HSE06 rest on its gap for the crystal, of 1.54 eV. In our tests on eight semiconductors of Ru or Ir, HSE06's gaps were 0.3 eV wider than measured on average, and r²SCAN's were the nearer in six.", "HSE06 was run on a mesh that is coarse for a slab with no gap, so its band edges are less sure.", "Another cut of this face gives 0.52 J/m²."]}, "run_times": {"this_property": ["The learned potential PET-OMat, first guess at the structure, which DFT may not use (14 atoms): 8 s on 4 vCPUs (AMD EPYC).", "The learned potential PET-OMat, screening and relaxations of candidate slabs, 3 runs (at most 128 atoms): from 91 s (1 face) to 7.6 min (12 faces) on 16 vCPUs (AMD EPYC), summing to 12 min.", "r²SCAN single point, 22 runs: from 29 s (56 atoms, 6 k-points, cell with vacuum) to 5.9 min (70 atoms, 48 k-points, cell with vacuum) on 16 vCPUs, summing to 52 min.", "r²SCAN single point, 6 runs: from 24 s (14 atoms, 192 k-points) to 69 s (42 atoms, 6 k-points, cell with vacuum) on 4 vCPUs (Intel Xeon), summing to 4.6 min.", "r²SCAN relaxation in a fixed cell, 15 runs (cell with vacuum): from 26 s (28 atoms, 36 k-points, 5 steps) to 5.5 min (56 atoms, 15 k-points, 6 steps) on 16 vCPUs, summing to 28 min.", "HSE06 single point with band energies (14 atoms, 4×4×4 k-mesh, bands at 2 k-points): 43 s on 16 vCPUs (AMD EPYC).", "r²SCAN single point with band energies (14 atoms, 4×4×4 k-mesh, bands at 1 k-point): 16 s on 4 vCPUs (Intel Xeon).", "r²SCAN single point with band energies (84 atoms, 40 k-points, bands at 17 k-points, cell with vacuum): 5.7 min on 16 vCPUs (Intel Xeon).", "HSE06 single point, 5 runs (cell with vacuum): from 2.2 min (42 atoms, 6 k-points) to 8.8 min (56 atoms, 9 k-points) on 16 vCPUs (Intel Xeon), summing to 25 min.", "Together these used 33 vCPU-hours.", "These runs were for 5 cuts of its faces together."]}}